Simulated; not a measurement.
{"material": "amorphous Ti₀.₇Al₀.₃O₁.₈₅ on InGaP₂", "family": "amorphous insulators on silicon, germanium and other cubic channels", "design": {"channel": "InGaP2", "host": "Ti", "guest": "Al", "share": 0.3, "nitrogen": 0}, "what": "one periodic stack of amorphous Ti₀.₇Al₀.₃O₁.₈₅ and InGaP₂(001), with two interfaces", "formula": "Al14Ga24In24Ti33O99P40", "method": "A stack is periodic, with two abrupt interfaces on InGaP₂(001), and has no native oxide, interlayer, hydrogen or fixed charge. Both of the channel's faces end in Ga and In. The insulator has just enough extra anions to take the electrons of the faces' cut bonds. The channel is an unstrained, ordered cell of eight atoms, and not a random alloy. The insulator was melted and quenched between the faces by the learned potential PET-MAD, with every mass set to 25 u, under restraints that keep the channel whole, its back bonds free of anions, the anions apart and the film unpolarised. Then r²SCAN relaxed it for up to about eight steps at one k-point, with the channel's inner planes held, and lined up the two sides by the potentials at their atoms. The insulator's edges are medians over 6 cells of the glass alone, which PET-MAD quenched and r²SCAN relaxed. They are from PBE0 with 1/ε∞ of exact exchange, in one snapshot of PET-MAD's zero-point and 300 K vibrations. The channel's edges are HSE06's at r²SCAN's lattice, with the valence edge raised as spin–orbit coupling raises r²SCAN's. The code is our DFT code, but for the channel's lattice and spin–orbit shift and the glass's ε∞, which are VASP's.", "check_against_measurements": {"summary": "This method failed its check, against internal photoemission from one group on 12 channels and photoemission from seven groups on silicon. Between channels, a change in the insulator's conduction edge over the channel's valence edge was 0.68 eV off (root mean square), where 0.5 was allowed and predicting no change gives 0.70. A change of insulator was 0.69 eV off for electrons, against 0.64, and 0.87 for holes, against 0.92. Without silica, both were about twice as far off as predicting no change. Against internal photoemission, the conduction edges of insulators other than silica lay 0.5 eV too low on silicon, on average, and 0.5 eV too high on germanium. Barriers for holes were 0.7 eV too high on average, and Al₂O₃'s and HfO₂'s on silicon 0.9 to 2.3 eV too high. Nine of the alloy channels weren't compared, SiGe among them. The channel's gap, which the barrier for electrons subtracts, is unchecked, as are the density, the permittivity and the bonds.", "properties": {}}, "caveats": ["The potential feels no long-range field, and it sets where the ions near the interface end up, and so the interface's dipole. Melting eight pairs again in r²SCAN moved their mean barriers by up to 0.7 eV, and the standard errors leave that out.", "A stack has a gap if r²SCAN gives it over 0.3 eV at its one k-point. The others are averaged in, and the mean is unsound if they are the majority.", "By our own rule, a cell is partly crystallised if its cations' strongest Bragg peak is over half a perfect crystal's. Glassy ones have 0.15 to 0.4 of it, and some lie between.", "The hybrid's gaps of these glasses can miss those of real films by about 2 eV either way. Silica's is 9.9 eV against a measured 8.9 (Afanas'ev and Stesmans, 2000)."], "this_stack": {"electron_barrier_ev": 0.832, "hole_barrier_ev": 2.717, "r2scan_gap_at_one_k_point_ev": 1.585}, "mean_of_all_stacks": {"electron_barrier_ev": 0.91, "hole_barrier_ev": 2.639, "percent_with_a_gap": 100.0}, "partly_crystallised": false, "strongest_bragg_peak_of_the_cations": 0.247, "mean_atom_of_the_channel_faces": {"bonds_to_insulator_anions": 2.375, "bonds_to_insulator_cations": 0.312, "bonds_along_the_face": 0.0, "share_with_under_four_bonds": 0.0}, "largest_force_left_ev_angstrom": 0.302, "quench_ps": 14.4, "structure_from_learned_potential": {"lattice_angstrom": [[11.355, 0.0, 0.0], [0.0, 11.355, 0.0], [0.0, 0.0, 30.907]], "sites_fractional": [["Ga", 0.989, 0.9912, 0.4501], ["In", 0.2188, 0.2335, 0.4706], ["Ga", 0.9824, 0.4868, 0.4464], ["In", 0.2019, 0.7183, 0.4661], ["Ga", 0.5178, 0.0211, 0.4608], ["In", 0.7622, 0.2656, 0.4608], ["Ga", 0.5135, 0.5304, 0.4626], ["In", 0.7515, 0.7522, 0.4625], ["P", 0.1132, 0.3585, 0.4112], ["P", 0.381, 0.1366, 0.4196], ["P", 0.1173, 0.8673, 0.4117], ["P", 0.3768, 0.6345, 0.4182], ["P", 0.6119, 0.3827, 0.4177], ["P", 0.8796, 0.1307, 0.4114], ["P", 0.6123, 0.8754, 0.4166], ["P", 0.8767, 0.632, 0.4099], ["Ga", 0.9981, 0.2457, 0.3651], ["In", 0.2561, 0.0036, 0.3698], ["Ga", 0.9992, 0.7492, 0.3658], ["In", 0.2512, 0.4983, 0.3699], ["Ga", 0.498, 0.2544, 0.3705], ["In", 0.7452, 0.9975, 0.3682], ["Ga", 0.496, 0.7517, 0.3698], ["In", 0.7449, 0.4977, 0.3672], ["P", 0.1144, 0.125, 0.3215], ["P", 0.3856, 0.375, 0.3215], ["P", 0.1144, 0.625, 0.3215], ["P", 0.3856, 0.875, 0.3215], ["P", 0.6144, 0.125, 0.3215], ["P", 0.8856, 0.375, 0.3215], ["P", 0.6144, 0.625, 0.3215], ["P", 0.8856, 0.875, 0.3215], ["Ga", 0.0, 0.0, 0.2755], ["In", 0.25, 0.25, 0.2755], ["Ga", 0.0, 0.5, 0.2755], ["In", 0.25, 0.75, 0.2755], ["Ga", 0.5, 0.0, 0.2755], ["In", 0.75, 0.25, 0.2755], ["Ga", 0.5, 0.5, 0.2755], ["In", 0.75, 0.75, 0.2755], ["P", 0.1144, 0.375, 0.2296], ["P", 0.3856, 0.125, 0.2296], ["P", 0.1144, 0.875, 0.2296], ["P", 0.3856, 0.625, 0.2296], ["P", 0.6144, 0.375, 0.2296], ["P", 0.8856, 0.125, 0.2296], ["P", 0.6144, 0.875, 0.2296], ["P", 0.8856, 0.625, 0.2296], ["Ga", 0.0, 0.25, 0.1837], ["In", 0.25, 0.0, 0.1837], ["Ga", 0.0, 0.75, 0.1837], ["In", 0.25, 0.5, 0.1837], ["Ga", 0.5, 0.25, 0.1837], ["In", 0.75, 0.0, 0.1837], ["Ga", 0.5, 0.75, 0.1837], ["In", 0.75, 0.5, 0.1837], ["P", 0.1144, 0.125, 0.1378], ["P", 0.3856, 0.375, 0.1378], ["P", 0.1144, 0.625, 0.1378], ["P", 0.3856, 0.875, 0.1378], ["P", 0.6144, 0.125, 0.1378], ["P", 0.8856, 0.375, 0.1378], ["P", 0.6144, 0.625, 0.1378], ["P", 0.8856, 0.875, 0.1378], ["Ga", 0.9934, 0.004, 0.0904], ["In", 0.2482, 0.2513, 0.0895], ["Ga", 0.0031, 0.4989, 0.0906], ["In", 0.2453, 0.7556, 0.0935], ["Ga", 0.5005, 0.0012, 0.0904], ["In", 0.7534, 0.243, 0.0924], ["Ga", 0.5049, 0.495, 0.0981], ["In", 0.7592, 0.7469, 0.0907], ["P", 0.1059, 0.3691, 0.0386], ["P", 0.3923, 0.1363, 0.0414], ["P", 0.1166, 0.8837, 0.0477], ["P", 0.3844, 0.6146, 0.0584], ["P", 0.6215, 0.3832, 0.0541], ["P", 0.8654, 0.1113, 0.0412], ["P", 0.6154, 0.8681, 0.0466], ["P", 0.9124, 0.6367, 0.0442], ["Ga", 0.9465, 0.264, 0.9988], ["In", 0.2374, 0.0172, 0.0029], ["Ga", 0.0353, 0.7617, 0.9925], ["In", 0.258, 0.5086, 0.0057], ["Ga", 0.5095, 0.2818, 0.0025], ["In", 0.7287, 0.9778, 0.9879], ["Ga", 0.5127, 0.7158, 0.013], ["In", 0.7587, 0.5142, 0.0122], ["Ti", 0.8053, 0.6714, 0.848], ["O", 0.8731, 0.3277, 0.603], ["O", 0.555, 0.3666, 0.8325], ["O", 0.3842, 0.3563, 0.5949], ["O", 0.7589, 0.7338, 0.7723], ["Ti", 0.0662, 0.5642, 0.6245], ["O", 0.9078, 0.2095, 0.9406], ["O", 0.1401, 0.5327, 0.7647], ["Al", 0.5897, 0.9256, 0.6983], ["O", 0.8392, 0.3791, 0.979], ["Al", 0.0694, 0.0917, 0.7573], ["O", 0.6519, 0.2117, 0.6067], ["Ti", 0.5207, 0.5291, 0.9464], ["O", 0.7061, 0.9561, 0.6556], ["O", 0.5037, 0.2928, 0.6692], ["O", 0.313, 0.9088, 0.9533], ["O", 0.9692, 0.9908, 0.8916], ["O", 0.5105, 0.968, 0.8842], ["O", 0.8953, 0.8896, 0.4823], ["O", 0.8837, 0.409, 0.4848], ["Ti", 0.9384, 0.8264, 0.5365], ["Ti", 0.4373, 0.3038, 0.8004], ["Al", 0.6595, 0.9468, 0.8749], ["Ti", 0.0301, 0.122, 0.92], ["O", 0.3502, 0.755, 0.6017], ["O", 0.2187, 0.5012, 0.5901], ["O", 0.544, 0.0109, 0.971], ["O", 0.1752, 0.214, 0.6379], ["O", 0.2681, 0.6381, 0.5305], ["O", 0.6682, 0.532, 0.7312], ["O", 0.6202, 0.6119, 0.9865], ["O", 0.4282, 0.6853, 0.9619], ["O", 0.902, 0.8679, 0.6984], ["O", 0.6963, 0.0378, 0.8284], ["O", 0.8564, 0.8217, 0.6039], ["Ti", 0.0138, 0.2373, 0.6234], ["O", 0.8118, 0.6983, 0.9098], ["O", 0.9527, 0.7869, 0.8602], ["Ti", 0.8868, 0.8321, 0.9198], ["O", 0.0362, 0.095, 0.8165], ["Ti", 0.8512, 0.4128, 0.5474], ["O", 0.5013, 0.1768, 0.549], ["O", 0.72, 0.2378, 0.8809], ["O", 0.7035, 0.0021, 0.5635], ["O", 0.1556, 0.219, 0.7644], ["O", 0.1271, 0.6061, 0.6757], ["Al", 0.2917, 0.7525, 0.9498], ["O", 0.1923, 0.6764, 0.986], ["O", 0.1839, 0.3706, 0.5148], ["O", 0.43, 0.5802, 0.7325], ["O", 0.7274, 0.6908, 0.6706], ["Ti", 0.71, 0.8924, 0.7868], ["O", 0.9851, 0.9683, 0.5573], ["O", 0.0436, 0.1897, 0.5697], ["O", 0.0932, 0.5722, 0.4772], ["O", 0.9102, 0.638, 0.7168], ["O", 0.7246, 0.9926, 0.7351], ["Ti", 0.6609, 0.1399, 0.5417], ["O", 0.2898, 0.7341, 0.7795], ["O", 0.9941, 0.5008, 0.559], ["O", 0.2309, 0.9442, 0.5637], ["O", 0.3726, 0.1691, 0.9265], ["Ti", 0.4818, 0.2258, 0.6086], ["O", 0.9149, 0.5891, 0.8163], ["O", 0.4275, 0.4542, 0.5056], ["O", 0.4444, 0.9678, 0.5106], ["Ti", 0.2168, 0.7726, 0.5696], ["O", 0.1417, 0.201, 0.8879], ["Ti", 0.3716, 0.0482, 0.5529], ["Al", 0.9037, 0.7756, 0.7496], ["Al", 0.8399, 0.253, 0.7374], ["O", 0.0876, 0.0843, 0.4851], ["O", 0.4286, 0.42, 0.9774], ["Al", 0.0483, 0.5173, 0.8144], ["O", 0.2623, 0.7037, 0.8972], ["O", 0.796, 0.7309, 0.5281], ["O", 0.9093, 0.5822, 0.6386], ["Ti", 0.3859, 0.5066, 0.5568], ["Ti", 0.5494, 0.2047, 0.7189], ["O", 0.7672, 0.2619, 0.5297], ["Ti", 0.4949, 0.7155, 0.6242], ["Ti", 0.4368, 0.0171, 0.9315], ["O", 0.3087, 0.2555, 0.8366], ["O", 0.6376, 0.223, 0.9704], ["O", 0.1038, 0.0991, 0.9692], ["O", 0.8903, 0.8509, 0.98], ["Ti", 0.8329, 0.0163, 0.6923], ["O", 0.5118, 0.0628, 0.7049], ["O", 0.5112, 0.5908, 0.569], ["O", 0.8891, 0.9023, 0.7887], ["O", 0.4028, 0.0939, 0.6128], ["Ti", 0.5944, 0.6641, 0.7526], ["Al", 0.063, 0.6175, 0.7256], ["O", 0.579, 0.8381, 0.75], ["O", 0.5456, 0.6257, 0.8036], ["Ti", 0.3052, 0.5841, 0.7698], ["Al", 0.2859, 0.2613, 0.8951], ["Ti", 0.2347, 0.3604, 0.6296], ["O", 0.0901, 0.7833, 0.5205], ["O", 0.0559, 0.3683, 0.8264], ["Al", 0.11, 0.7407, 0.8765], ["O", 0.3409, 0.4957, 0.8185], ["O", 0.6238, 0.767, 0.5877], ["Al", 0.715, 0.8905, 0.6015], ["Al", 0.1735, 0.8361, 0.7777], ["O", 0.616, 0.6334, 0.49], ["O", 0.4438, 0.3444, 0.7444], ["O", 0.0555, 0.78, 0.9309], ["O", 0.0974, 0.7177, 0.6009], ["Ti", 0.7903, 0.5156, 0.6926], ["O", 0.786, 0.2582, 0.7904], ["O", 0.0701, 0.3959, 0.6358], ["O", 0.6412, 0.433, 0.9328], ["O", 0.1411, 0.8598, 0.8347], ["O", 0.6988, 0.8211, 0.8435], ["Ti", 0.1357, 0.2374, 0.8208], ["O", 0.8891, 0.1485, 0.6514], ["O", 0.7093, 0.5531, 0.8571], ["O", 0.5126, 0.8213, 0.6658], ["O", 0.2669, 0.4165, 0.905], ["O", 0.464, 0.5518, 0.8886], ["O", 0.6431, 0.1115, 0.4819], ["O", 0.5394, 0.1821, 0.7857], ["O", 0.8749, 0.3877, 0.713], ["Ti", 0.4476, 0.4539, 0.689], ["Ti", 0.9941, 0.9389, 0.8342], ["O", 0.9322, 0.1241, 0.7321], ["Ti", 0.7362, 0.2988, 0.9359], ["O", 0.2657, 0.1466, 0.5305], ["Al", 0.6609, 0.6468, 0.5468], ["Ti", 0.865, 0.735, 0.655], ["Ti", 0.2904, 0.5462, 0.8739], ["O", 0.2965, 0.421, 0.6788], ["O", 0.7095, 0.4259, 0.653], ["Ti", 0.6784, 0.2054, 0.8254], ["Ti", 0.1363, 0.5072, 0.5314], ["Al", 0.5657, 0.5204, 0.8453], ["O", 0.0578, 0.7489, 0.7571], ["O", 0.1493, 0.9662, 0.7521], ["O", 0.133, 0.5944, 0.8531], ["O", 0.7506, 0.9447, 0.921], ["O", 0.7404, 0.5122, 0.5576], ["O", 0.4851, 0.5663, 0.6521], ["Ti", 0.1089, 0.0606, 0.5441], ["O", 0.7136, 0.2136, 0.7036], ["Ti", 0.7588, 0.2784, 0.6421]]}, "structure_after_r2scan": {"lattice_angstrom": [[11.355, 0.0, 0.0], [0.0, 11.355, 0.0], [0.0, 0.0, 30.907]], "sites_fractional": [["Ga", 0.9894, 0.9858, 0.4483], ["In", 0.2177, 0.2271, 0.4693], ["Ga", 0.9793, 0.4823, 0.4453], ["In", 0.2025, 0.712, 0.4622], ["Ga", 0.5164, 0.0161, 0.4598], ["In", 0.7599, 0.2593, 0.4598], ["Ga", 0.5142, 0.5269, 0.4618], ["In", 0.752, 0.7483, 0.4619], ["P", 0.1116, 0.3549, 0.4107], ["P", 0.3811, 0.1349, 0.4191], ["P", 0.1174, 0.8642, 0.4096], ["P", 0.3783, 0.6312, 0.417], ["P", 0.6109, 0.3787, 0.4174], ["P", 0.8797, 0.1275, 0.4108], ["P", 0.6113, 0.8711, 0.4162], ["P", 0.8765, 0.6301, 0.4091], ["Ga", 0.9965, 0.2442, 0.3645], ["In", 0.2556, 0.0032, 0.3694], ["Ga", 0.9978, 0.7477, 0.3647], ["In", 0.2494, 0.4958, 0.3697], ["Ga", 0.4974, 0.2528, 0.3698], ["In", 0.7434, 0.9952, 0.3681], ["Ga", 0.4956, 0.7495, 0.3688], ["In", 0.7433, 0.4956, 0.3672], ["P", 0.1144, 0.125, 0.3215], ["P", 0.3856, 0.375, 0.3215], ["P", 0.1144, 0.625, 0.3215], ["P", 0.3856, 0.875, 0.3215], ["P", 0.6144, 0.125, 0.3215], ["P", 0.8856, 0.375, 0.3215], ["P", 0.6144, 0.625, 0.3215], ["P", 0.8856, 0.875, 0.3215], ["Ga", 0.0, 0.0, 0.2755], ["In", 0.25, 0.25, 0.2755], ["Ga", 0.0, 0.5, 0.2755], ["In", 0.25, 0.75, 0.2755], ["Ga", 0.5, 0.0, 0.2755], ["In", 0.75, 0.25, 0.2755], ["Ga", 0.5, 0.5, 0.2755], ["In", 0.75, 0.75, 0.2755], ["P", 0.1144, 0.375, 0.2296], ["P", 0.3856, 0.125, 0.2296], ["P", 0.1144, 0.875, 0.2296], ["P", 0.3856, 0.625, 0.2296], ["P", 0.6144, 0.375, 0.2296], ["P", 0.8856, 0.125, 0.2296], ["P", 0.6144, 0.875, 0.2296], ["P", 0.8856, 0.625, 0.2296], ["Ga", 0.0, 0.25, 0.1837], ["In", 0.25, 0.0, 0.1837], ["Ga", 0.0, 0.75, 0.1837], ["In", 0.25, 0.5, 0.1837], ["Ga", 0.5, 0.25, 0.1837], ["In", 0.75, 0.0, 0.1837], ["Ga", 0.5, 0.75, 0.1837], ["In", 0.75, 0.5, 0.1837], ["P", 0.1144, 0.125, 0.1378], ["P", 0.3856, 0.375, 0.1378], ["P", 0.1144, 0.625, 0.1378], ["P", 0.3856, 0.875, 0.1378], ["P", 0.6144, 0.125, 0.1378], ["P", 0.8856, 0.375, 0.1378], ["P", 0.6144, 0.625, 0.1378], ["P", 0.8856, 0.875, 0.1378], ["Ga", 0.995, 0.0031, 0.0897], ["In", 0.2491, 0.2507, 0.0889], ["Ga", 0.0035, 0.4995, 0.0899], ["In", 0.2471, 0.754, 0.0933], ["Ga", 0.5019, 0.0012, 0.0897], ["In", 0.7549, 0.2413, 0.092], ["Ga", 0.5048, 0.4951, 0.0978], ["In", 0.759, 0.747, 0.0904], ["P", 0.1082, 0.3701, 0.0373], ["P", 0.3973, 0.1401, 0.0402], ["P", 0.1222, 0.8855, 0.0464], ["P", 0.3869, 0.6146, 0.0565], ["P", 0.6257, 0.386, 0.0537], ["P", 0.8681, 0.1112, 0.0391], ["P", 0.6177, 0.8693, 0.0444], ["P", 0.9172, 0.6412, 0.0438], ["Ga", 0.9476, 0.2676, 0.9974], ["In", 0.2449, 0.0189, 0.0011], ["Ga", 0.0454, 0.7646, 0.9901], ["In", 0.2623, 0.508, 0.0031], ["Ga", 0.5153, 0.2871, 0.0014], ["In", 0.7343, 0.9785, 0.9855], ["Ga", 0.5173, 0.7141, 0.0112], ["In", 0.764, 0.517, 0.0118], ["Ti", 0.818, 0.6798, 0.8448], ["O", 0.8685, 0.3215, 0.6015], ["O", 0.5634, 0.3731, 0.829], ["O", 0.3806, 0.35, 0.5927], ["O", 0.7648, 0.7338, 0.7697], ["Ti", 0.0564, 0.5579, 0.6203], ["O", 0.9134, 0.2119, 0.9392], ["O", 0.1617, 0.5464, 0.7598], ["Al", 0.5782, 0.9173, 0.6932], ["O", 0.8427, 0.3832, 0.977], ["Al", 0.0842, 0.0966, 0.7536], ["O", 0.6496, 0.2068, 0.605], ["Ti", 0.5285, 0.5325, 0.9433], ["O", 0.7039, 0.9462, 0.6572], ["O", 0.5055, 0.2869, 0.6669], ["O", 0.3231, 0.9092, 0.9526], ["O", 0.9777, 0.9972, 0.8884], ["O", 0.5169, 0.9622, 0.882], ["O", 0.8971, 0.8833, 0.4808], ["O", 0.8798, 0.4037, 0.4834], ["Ti", 0.944, 0.8183, 0.5338], ["Ti", 0.445, 0.3087, 0.7983], ["Al", 0.6662, 0.9432, 0.8728], ["Ti", 0.037, 0.1291, 0.9171], ["O", 0.3437, 0.7437, 0.5985], ["O", 0.2149, 0.4938, 0.5871], ["O", 0.5534, 0.0171, 0.967], ["O", 0.1707, 0.2081, 0.6341], ["O", 0.2656, 0.6308, 0.5276], ["O", 0.6882, 0.5226, 0.7352], ["O", 0.6268, 0.6135, 0.9838], ["O", 0.4332, 0.6828, 0.9596], ["O", 0.9027, 0.8599, 0.7004], ["O", 0.6986, 0.0344, 0.8261], ["O", 0.8526, 0.8132, 0.6084], ["Ti", 0.0091, 0.2307, 0.6208], ["O", 0.826, 0.6981, 0.9054], ["O", 0.9678, 0.7927, 0.8588], ["Ti", 0.8987, 0.836, 0.9172], ["O", 0.0487, 0.0989, 0.8123], ["Ti", 0.8472, 0.4051, 0.5456], ["O", 0.5, 0.1706, 0.5471], ["O", 0.7229, 0.2354, 0.879], ["O", 0.6998, 0.9931, 0.5642], ["O", 0.1622, 0.2294, 0.7607], ["O", 0.1318, 0.6074, 0.6677], ["Al", 0.2987, 0.7541, 0.9478], ["O", 0.1976, 0.6757, 0.9826], ["O", 0.1797, 0.3654, 0.5123], ["O", 0.4388, 0.5767, 0.7264], ["O", 0.7222, 0.6851, 0.678], ["Ti", 0.7198, 0.8955, 0.7832], ["O", 0.9852, 0.956, 0.5578], ["O", 0.035, 0.1821, 0.5669], ["O", 0.0886, 0.5705, 0.4761], ["O", 0.9256, 0.6324, 0.7163], ["O", 0.7459, 0.0063, 0.7383], ["Ti", 0.6601, 0.1312, 0.5409], ["O", 0.3099, 0.747, 0.7746], ["O", 0.9896, 0.4922, 0.5574], ["O", 0.2298, 0.9383, 0.5625], ["O", 0.3758, 0.1676, 0.9207], ["Ti", 0.4797, 0.22, 0.6058], ["O", 0.9369, 0.6201, 0.8059], ["O", 0.424, 0.4488, 0.5035], ["O", 0.4404, 0.9622, 0.509], ["Ti", 0.2124, 0.7653, 0.5652], ["O", 0.1425, 0.2153, 0.8841], ["Ti", 0.3679, 0.0408, 0.5518], ["Al", 0.9193, 0.759, 0.7542], ["Al", 0.8475, 0.2436, 0.7363], ["O", 0.0868, 0.0769, 0.4841], ["O", 0.4384, 0.4224, 0.9739], ["Al", 0.0642, 0.5335, 0.8084], ["O", 0.2746, 0.7109, 0.8942], ["O", 0.7986, 0.7267, 0.5281], ["O", 0.9032, 0.5772, 0.6397], ["Ti", 0.3822, 0.5017, 0.5545], ["Ti", 0.5525, 0.2029, 0.7176], ["O", 0.7649, 0.254, 0.5286], ["Ti", 0.4881, 0.705, 0.6206], ["Ti", 0.4433, 0.0177, 0.9285], ["O", 0.313, 0.2624, 0.833], ["O", 0.6408, 0.2318, 0.9677], ["O", 0.1154, 0.0981, 0.9641], ["O", 0.8993, 0.8482, 0.977], ["Ti", 0.8394, 0.0081, 0.6925], ["O", 0.5172, 0.0593, 0.7037], ["O", 0.5079, 0.5883, 0.5652], ["O", 0.9017, 0.8962, 0.7879], ["O", 0.4021, 0.0873, 0.6114], ["Ti", 0.6159, 0.6606, 0.7476], ["Al", 0.0825, 0.6256, 0.7195], ["O", 0.594, 0.8418, 0.7447], ["O", 0.5477, 0.6277, 0.7973], ["Ti", 0.3269, 0.5953, 0.7675], ["Al", 0.2903, 0.266, 0.8915], ["Ti", 0.23, 0.3554, 0.6267], ["O", 0.0985, 0.7883, 0.5145], ["O", 0.0614, 0.3836, 0.8199], ["Al", 0.1238, 0.7478, 0.8738], ["O", 0.3502, 0.5, 0.816], ["O", 0.6238, 0.7581, 0.5874], ["Al", 0.7139, 0.8817, 0.6023], ["Al", 0.1903, 0.8454, 0.773], ["O", 0.6177, 0.6297, 0.4887], ["O", 0.4509, 0.3446, 0.7415], ["O", 0.0693, 0.7891, 0.9282], ["O", 0.0852, 0.7055, 0.591], ["Ti", 0.8045, 0.5041, 0.6936], ["O", 0.797, 0.2499, 0.7897], ["O", 0.0653, 0.3907, 0.6326], ["O", 0.6515, 0.4399, 0.9277], ["O", 0.1526, 0.8646, 0.8303], ["O", 0.7115, 0.8204, 0.8409], ["Ti", 0.1399, 0.2502, 0.8168], ["O", 0.8848, 0.1424, 0.6493], ["O", 0.7244, 0.5576, 0.848], ["O", 0.5024, 0.8128, 0.6622], ["O", 0.278, 0.4223, 0.9018], ["O", 0.4772, 0.5597, 0.8845], ["O", 0.6428, 0.1041, 0.4812], ["O", 0.5443, 0.1843, 0.7844], ["O", 0.8878, 0.3777, 0.7124], ["Ti", 0.4434, 0.4452, 0.6851], ["Ti", 0.006, 0.9439, 0.8316], ["O", 0.9459, 0.1217, 0.7282], ["Ti", 0.7411, 0.3045, 0.9337], ["O", 0.2622, 0.1413, 0.5304], ["Al", 0.6613, 0.6417, 0.5457], ["Ti", 0.8583, 0.7306, 0.6594], ["Ti", 0.3033, 0.5526, 0.8711], ["O", 0.292, 0.4129, 0.6764], ["O", 0.7145, 0.4211, 0.6551], ["Ti", 0.6848, 0.2029, 0.8239], ["Ti", 0.1327, 0.5017, 0.5291], ["Al", 0.577, 0.5277, 0.8406], ["O", 0.078, 0.7588, 0.7495], ["O", 0.1713, 0.9768, 0.7478], ["O", 0.1456, 0.6027, 0.8496], ["O", 0.7596, 0.9427, 0.9182], ["O", 0.7366, 0.5049, 0.5561], ["O", 0.4806, 0.555, 0.6464], ["Ti", 0.1067, 0.0533, 0.5426], ["O", 0.7153, 0.2151, 0.7037], ["Ti", 0.7562, 0.2718, 0.6412]]}, "definitions": "The barrier for holes is the channel's valence edge less the insulator's, and that for electrons is the insulator's conduction edge less the channel's. By our own rule, the glass's valence edge passes over one filled level for every 20 anions, which in oxides usually puts it 0.2 to 0.7 eV under the highest, and with nitrogen can put it further. Its conduction edge passes over up to as many empty levels that are spread over fewer than ten atoms.", "run_times": ["r²SCAN and HSE06 on the channel's crystal in our DFT code (8 atoms): 85 s on 16 vCPUs (Intel Xeon).", "melt, quench and vibrations of the glass with PET-MAD, 6 runs (114 atoms): 1,011 to 3,259 s each on 4 vCPUs (AMD EPYC, Intel Xeon).", "r²SCAN relaxation of the glass in our DFT code, 6 runs (114 atoms): 155 to 1,145 s each on 16 vCPUs (AMD EPYC, Intel Xeon).", "levels of the glass in our DFT code, once with HSE06 and twice with dielectric-dependent PBE0, 6 runs (114 atoms): 428 to 789 s each on 16 vCPUs (AMD EPYC, Intel Xeon).", "melt and quench of the insulator on the channel with PET-MAD, 10 runs (234 atoms): 508 to 1,256 s each on 16 vCPUs (AMD EPYC, Intel Xeon).", "r²SCAN relaxation of the stack in our DFT code, 10 runs (234 atoms): 165 to 894 s each on 16 vCPUs (AMD EPYC, Intel Xeon)."]}